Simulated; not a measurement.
{"material": "MgEr on Si(110)", "family": "metallic compounds on silicon and germanium", "design": {"semiconductor": "Si", "face": "(110)", "contact": "MgEr"}, "name": "MgEr on Si(110)", "semiconductor": "Si", "semiconductor_face": "(110)", "contact": "MgEr", "contact_structure": "relaxed from COD 1524576", "contact_space_group": "Pm-3m", "spin": "none, so any magnetic order is left out", "terminating_element": null, "segregated_element": null, "method": "Periodic cells of alternating semiconductor and contact, each with two interfaces and its own orientation of the contact, which takes the strain. The learned potential PET-MAD chose each cell's endings and arrangement. Our DFT code then relaxed all but the semiconductor's middle in r²SCAN (PAW, 480 eV). A barrier joins r²SCAN's Fermi level to the bulk's HSE06 band edges through the electrostatic potential in that middle, with spin–orbit coupling in the valence edge. It and the interface energy are means of the cell's two interfaces. The interface energy is against the bulk semiconductor and the strained contact, whose strain energy is the learned potential's, at the chemical potentials given, which are in the middle of any range that is left free, and against the pure element for any added atoms. That with no reservoir has each cell at the potentials that favour it least, of those that the two crystals allow. A relaxation has settled once its forces are under 0.12 eV/Å and the next step promises under 0.03 eV, or once they are under 0.35 eV/Å and two steps have gained under 0.03 eV.", "check_against_measurements": {"summary": "This method failed its comparison with measurements on such contacts. Against published barriers of 12 compound contacts on Si and Ge, half of them sputtered nitrides and most with one reading, it was 0.30 eV off (root mean square). The difference between two contacts was 0.36 eV off, which is worse than the 0.26 eV of predicting none, and had the right sign in only 7 of 18 pairs that differ by 0.2 eV or more. Three of the nitrides, including the worst miss, had an amorphous layer at the interface, which the calculation lacks, but it fails without them too. SiGe and interface energies are unchecked. So these values are this method's, and aren't known to be a real contact's.", "properties": {}}, "known_limit": "Where our DFT code holds a lanthanide's 4f shell in the core, it uses pslibrary's PAW files with an added f projector. That projector was set by agreement with VASP, so a repeat in VASP isn't wholly independent.", "notes": ["the 4f electrons of Er are held in the core, as for a trivalent atom", "every interface is clean and at 0 K; the search lets the outer 3 to 4 Å of each crystal mix, which for a reactive metal can take up most or all of the contact, as that may be only 11 Å thick", "the search is short and can miss the lowest arrangement, and the barriers have no image lowering or band bending", "the k-mesh is shifted to leave out the zone's centre, so states at a band's very edge aren't sampled; a negative barrier means that the Fermi level lies in the band, and its size is rough", "VASP supplied the band edges' small steps from the k-mesh to the true extrema, and the spin–orbit shift", "the learned potential was given Y in place of Er"], "caution": "Some of these results are doubtful; see the notes after them.", "electron_barrier_eV": 0.42, "hole_barrier_eV": 0.7, "hse06_band_gap_eV": 1.12, "interface_energy_J_per_m2": -0.78, "interface_energy_with_no_reservoir_J_per_m2": -0.72, "values_are": "means over the cells", "cells_without_a_result": 0, "barrier_standard_error_eV": 0.19, "barrier_standard_error_is": "from these cells' scatter", "chemical_potentials_against_the_elements_eV": {"Si": 0.0, "Mg": -0.09, "Er": -0.09}, "cells": [{"contact_face": "(110)", "contact_strains_percent": [2.2, 2.2], "area_angstrom2": 41.8, "formula": "Er13Mg8Si55", "electron_barrier_eV": 0.61, "hole_barrier_eV": 0.51, "interface_energy_J_per_m2": -0.79, "rough_electron_barriers_at_the_semiconductors_upper_and_lower_faces_from_the_field_in_its_middle_eV": [0.47, 0.74], "k_mesh": [4, 4, 1], "largest_force_eV_per_angstrom": 0.059, "relaxation_settled": true, "thickest_mixed_layer_angstrom": 2.1, "contact_atoms": 21, "contact_atoms_over_3.6_angstrom_from_the_semiconductors": 8, "structure_from_the_learned_potential": {"lattice_angstrom": [[3.846, 5.44, 0.0], [-3.846, 5.44, 0.0], [1.192, -3.403, 40.478]], "species": ["Er", "Mg", "Mg", "Er", "Si", "Si", "Si", "Si", "Er", "Er", "Si", "Si", "Si", "Si", "Si", "Si", "Si", "Si", "Si", "Si", "Si", "Si", "Si", "Si", "Si", "Si", "Si", "Si", "Si", "Si", "Si", "Si", "Si", "Si", "Si", "Si", "Si", "Si", "Si", "Si", "Si", "Si", "Si", "Si", "Si", "Si", "Si", "Si", "Si", "Si", "Si", "Si", "Si", "Si", "Si", "Si", "Si", "Si", "Er", "Er", "Er", "Si", "Si", "Si", "Er", "Er", "Mg", "Mg", "Er", "Er", "Mg", "Mg", "Er", "Er", "Mg", "Mg"], "cartesian_positions_angstrom": [[0.173, 10.133, -17.087], [2.14, 7.486, -17.01], [-1.463, 7.113, -17.009], [0.468, 4.508, -16.957], [-1.602, 4.742, -15.099], [2.371, 3.4, -15.046], [2.19, 5.76, -14.976], [0.213, 10.135, -13.911], [-0.04, 2.414, -13.843], [-0.074, 6.758, -13.457], [-0.005, 4.234, -11.594], [0.025, 9.454, -11.588], [1.869, 2.701, -11.57], [-1.876, 2.685, -11.562], [0.013, 0.016, -9.68], [1.94, 6.813, -9.621], [-1.919, 6.829, -9.617], [0.006, 5.461, -9.6], [0.009, 9.519, -7.741], [-1.911, 2.72, -7.69], [0.005, 4.087, -7.684], [1.924, 2.725, -7.685], [-1.922, 6.8, -5.766], [1.93, 6.799, -5.768], [-3.842, 5.433, -5.79], [0.002, 5.446, -5.763], [0.0, 9.519, -3.846], [0.0, 4.08, -3.846], [1.923, 2.72, -3.846], [-1.923, 2.72, -3.846], [-1.923, 6.8, -1.923], [1.923, 6.8, -1.923], [-3.846, 5.44, -1.923], [0.0, 5.44, -1.923], [0.0, 9.519, 0.0], [0.0, 4.08, 0.0], [-1.923, 8.159, 0.0], [-1.923, 2.72, 0.0], [-1.923, 6.8, 1.923], [1.923, 6.8, 1.923], [-3.846, 5.44, 1.923], [0.0, 5.44, 1.923], [0.0, 9.519, 3.846], [0.0, 4.08, 3.846], [-1.923, 8.159, 3.846], [-1.923, 2.72, 3.846], [-1.925, 6.766, 5.745], [1.918, 6.824, 5.802], [-3.868, 5.444, 5.75], [0.013, 5.426, 5.794], [-0.04, 9.545, 7.674], [-1.922, 8.118, 7.661], [0.026, 4.071, 7.746], [-1.948, 2.76, 7.752], [-1.942, 6.73, 9.564], [3.717, 5.46, 9.581], [0.071, 5.49, 9.639], [1.892, 6.994, 9.802], [1.851, 3.619, 11.212], [-1.976, 4.37, 11.353], [0.814, 6.678, 12.633], [-0.336, 2.883, 13.183], [-0.373, 10.452, 13.204], [-2.282, 6.686, 13.368], [-2.239, 4.057, 15.108], [1.619, 3.839, 15.112], [-0.531, 1.236, 15.376], [-0.333, 6.665, 15.643], [1.6, 6.655, 18.154], [-2.411, 6.654, 18.155], [-0.385, 4.009, 17.881], [-0.375, 9.296, 17.894], [1.54, 3.952, 20.658], [-2.294, 3.943, 20.675], [-0.353, 1.224, 20.884], [-0.424, 6.68, 20.696]]}, "structure_relaxed_in_r2scan": {"lattice_angstrom": [[3.846, 5.44, 0.0], [-3.846, 5.44, 0.0], [1.155, -3.393, 40.325]], "species": ["Er", "Mg", "Mg", "Er", "Si", "Si", "Si", "Si", "Er", "Er", "Si", "Si", "Si", "Si", "Si", "Si", "Si", "Si", "Si", "Si", "Si", "Si", "Si", "Si", "Si", "Si", "Si", "Si", "Si", "Si", "Si", "Si", "Si", "Si", "Si", "Si", "Si", "Si", "Si", "Si", "Si", "Si", "Si", "Si", "Si", "Si", "Si", "Si", "Si", "Si", "Si", "Si", "Si", "Si", "Si", "Si", "Si", "Si", "Er", "Er", "Er", "Si", "Si", "Si", "Er", "Er", "Mg", "Mg", "Er", "Er", "Mg", "Mg", "Er", "Er", "Mg", "Mg"], "cartesian_positions_angstrom": [[0.186, 10.095, -17.02], [2.266, 7.483, -16.997], [-1.505, 7.142, -16.96], [0.477, 4.574, -16.889], [-1.588, 4.755, -15.104], [2.369, 3.42, -14.99], [2.21, 5.783, -14.938], [0.243, 10.168, -13.882], [-0.052, 2.442, -13.819], [-0.08, 6.722, -13.388], [-0.022, 4.223, -11.601], [0.009, 9.45, -11.593], [1.852, 2.675, -11.599], [-1.902, 2.668, -11.58], [-0.002, 0.01, -9.673], [1.919, 6.798, -9.625], [-1.932, 6.826, -9.621], [-0.016, 5.448, -9.596], [-0.0, 9.514, -7.737], [-1.921, 2.711, -7.699], [-0.007, 4.081, -7.684], [1.913, 2.72, -7.689], [-1.922, 6.805, -5.768], [1.924, 6.8, -5.77], [-3.844, 5.433, -5.791], [-0.001, 5.44, -5.766], [0.0, 9.519, -3.846], [0.0, 4.08, -3.846], [1.923, 2.72, -3.846], [-1.923, 2.72, -3.846], [-1.923, 6.8, -1.923], [1.923, 6.8, -1.923], [-3.846, 5.44, -1.923], [0.0, 5.44, -1.923], [0.0, 9.519, 0.0], [0.0, 4.08, 0.0], [-1.923, 8.159, 0.0], [-1.923, 2.72, 0.0], [-1.923, 6.8, 1.923], [1.923, 6.8, 1.923], [-3.846, 5.44, 1.923], [0.0, 5.44, 1.923], [0.0, 9.519, 3.846], [0.0, 4.08, 3.846], [-1.923, 8.159, 3.846], [-1.923, 2.72, 3.846], [-1.922, 6.771, 5.744], [1.918, 6.831, 5.804], [-3.867, 5.445, 5.755], [0.018, 5.43, 5.793], [-0.039, 9.56, 7.686], [-1.91, 8.105, 7.66], [0.034, 4.063, 7.739], [-1.946, 2.769, 7.751], [-1.928, 6.75, 9.601], [3.724, 5.458, 9.642], [0.073, 5.484, 9.666], [1.888, 7.005, 9.807], [1.826, 3.611, 11.237], [-1.96, 4.355, 11.35], [0.824, 6.649, 12.623], [-0.32, 2.883, 13.182], [-0.368, 10.467, 13.196], [-2.226, 6.662, 13.381], [-2.254, 4.045, 15.094], [1.639, 3.801, 15.098], [-0.554, 1.217, 15.369], [-0.322, 6.64, 15.594], [1.578, 6.661, 18.098], [-2.432, 6.638, 18.087], [-0.385, 3.997, 17.872], [-0.395, 9.316, 17.881], [1.557, 3.937, 20.619], [-2.29, 3.932, 20.617], [-0.364, 1.209, 20.754], [-0.424, 6.667, 20.621]]}}, {"contact_face": "(100)", "contact_strains_percent": [2.2, -3.6], "area_angstrom2": 83.7, "formula": "Er25Mg19Si100", "electron_barrier_eV": 0.24, "hole_barrier_eV": 0.88, "interface_energy_J_per_m2": -0.77, "rough_electron_barriers_at_the_semiconductors_upper_and_lower_faces_from_the_field_in_its_middle_eV": [0.33, 0.14], "depth_of_the_deepest_atom_whose_bonding_differs_from_the_bulks_angstrom": 3.9, "k_mesh": [6, 2, 1], "largest_force_eV_per_angstrom": 0.08, "relaxation_settled": true, "thickest_mixed_layer_angstrom": 4.9, "contact_atoms": 44, "contact_atoms_over_3.6_angstrom_from_the_semiconductors": 10, "structure_from_the_learned_potential": {"lattice_angstrom": [[0.0, 5.44, 0.0], [-15.386, 0.0, 0.0], [-6.732, 0.256, 36.999]], "species": ["Mg", "Mg", "Mg", "Mg", "Mg", "Mg", "Si", "Si", "Si", "Si", "Er", "Er", "Er", "Si", "Er", "Si", "Si", "Er", "Er", "Si", "Si", "Si", "Si", "Si", "Si", "Si", "Er", "Si", "Si", "Si", "Si", "Si", "Si", "Si", "Si", "Si", "Si", "Si", "Si", "Si", "Si", "Si", "Si", "Si", "Si", "Si", "Si", "Si", "Si", "Si", "Si", "Si", "Si", "Si", "Si", "Si", "Si", "Si", "Si", "Si", "Si", "Si", "Si", "Si", "Si", "Si", "Si", "Si", "Si", "Si", "Si", "Si", "Si", "Si", "Si", "Si", "Si", "Si", "Si", "Si", "Si", "Si", "Si", "Si", "Si", "Si", "Si", "Si", "Si", "Si", "Si", "Si", "Si", "Si", "Si", "Si", "Si", "Si", "Si", "Si", "Si", "Si", "Si", "Si", "Si", "Si", "Si", "Mg", "Er", "Si", "Si", "Si", "Si", "Er", "Si", "Er", "Er", "Er", "Er", "Mg", "Mg", "Mg", "Mg", "Mg", "Mg", "Si", "Er", "Er", "Er", "Er", "Er", "Er", "Mg", "Mg", "Mg", "Mg", "Mg", "Mg", "Er", "Er", "Er", "Er", "Er", "Er"], "cartesian_positions_angstrom": [[-5.848, 4.566, -15.12], [-0.575, 4.466, -14.744], [-13.544, 1.369, -14.469], [-3.369, 1.438, -14.388], [-10.852, 4.145, -14.156], [-8.373, 1.278, -14.192], [-3.497, 4.146, -13.859], [-8.002, 3.964, -13.609], [-5.922, 2.567, -13.347], [-0.948, 2.521, -12.97], [-13.745, 3.964, -12.203], [-5.648, 5.429, -12.173], [-11.39, 1.319, -12.059], [-14.445, 1.261, -11.974], [-1.666, 5.376, -11.934], [-8.772, 0.036, -11.721], [-10.661, 4.015, -11.357], [-3.693, 2.726, -11.212], [-7.915, 2.636, -10.92], [-12.365, 4.793, -9.845], [-7.235, 5.212, -9.772], [-13.354, 1.562, -9.757], [-15.114, 5.346, -9.718], [-3.677, 5.328, -9.698], [-5.568, 1.323, -9.52], [-1.747, 1.271, -9.519], [-9.843, 0.202, -8.866], [-3.802, 4.056, -7.72], [-15.357, 4.092, -7.71], [-9.581, 2.782, -7.821], [-13.544, 2.619, -7.656], [-5.716, 2.687, -7.652], [-1.872, 2.702, -7.691], [-7.613, 4.078, -7.676], [-11.674, 3.95, -7.626], [-13.493, 1.308, -5.735], [-9.608, 1.43, -5.828], [-5.742, 1.347, -5.738], [-1.91, 1.357, -5.759], [-11.542, 0.016, -5.793], [-7.682, 0.037, -5.77], [-3.823, -0.014, -5.785], [-0.016, -0.032, -5.764], [-11.539, 4.08, -3.846], [-7.693, 4.08, -3.846], [-3.846, 4.08, -3.846], [0.0, 4.08, -3.846], [-9.616, 2.72, -3.846], [-5.77, 2.72, -3.846], [-1.923, 2.72, -3.846], [-13.462, 2.72, -3.846], [-9.616, 1.36, -1.923], [-5.77, 1.36, -1.923], [-1.923, 1.36, -1.923], [-13.462, 1.36, -1.923], [-7.693, 0.0, -1.923], [-3.846, 0.0, -1.923], [0.0, 0.0, -1.923], [-11.539, 0.0, -1.923], [-7.693, 4.08, 0.0], [-3.846, 4.08, 0.0], [0.0, 4.08, 0.0], [-11.539, 4.08, 0.0], [-5.77, 2.72, 0.0], [-1.923, 2.72, 0.0], [-13.462, 2.72, 0.0], [-9.616, 2.72, 0.0], [-5.77, 1.36, 1.923], [-1.923, 1.36, 1.923], [-13.462, 1.36, 1.923], [-9.616, 1.36, 1.923], [-3.846, 0.0, 1.923], [0.0, 0.0, 1.923], [-11.539, 0.0, 1.923], [-7.693, 0.0, 1.923], [-3.846, 4.08, 3.846], [0.0, 4.08, 3.846], [-11.539, 4.08, 3.846], [-7.693, 4.08, 3.846], [-1.923, 2.72, 3.846], [-13.462, 2.72, 3.846], [-9.616, 2.72, 3.846], [-5.77, 2.72, 3.846], [-1.923, 1.321, 5.738], [-13.446, 1.349, 5.762], [-9.641, 1.382, 5.817], [-5.78, 1.382, 5.778], [0.011, 0.003, 5.728], [-11.544, -0.015, 5.798], [-7.711, 0.025, 5.789], [-3.854, 0.012, 5.761], [-15.402, 3.99, 7.539], [-5.748, 2.785, 7.686], [-3.755, 4.092, 7.682], [-13.492, 2.684, 7.695], [-1.892, 2.634, 7.662], [-9.668, 2.77, 7.762], [-11.614, 4.108, 7.767], [-7.722, 4.18, 7.772], [-5.728, 0.805, 9.05], [-15.399, 5.055, 9.567], [-13.742, 1.27, 9.565], [-1.616, 1.334, 9.647], [-3.579, 5.382, 9.715], [-9.876, 1.478, 9.741], [-11.737, 5.44, 9.751], [-7.856, 0.1, 9.774], [-3.999, 2.668, 9.98], [-7.365, 2.862, 10.356], [-15.196, 1.656, 11.501], [-11.891, 4.234, 11.77], [-9.919, 2.782, 11.838], [-3.075, 4.38, 11.886], [-5.749, 0.243, 11.985], [-5.013, 2.976, 12.379], [-15.174, 4.351, 12.403], [-12.513, 1.561, 12.376], [-9.259, 5.477, 12.35], [-2.396, 1.675, 12.609], [-7.385, 3.074, 13.701], [-15.069, 1.661, 14.442], [-12.327, 4.512, 14.474], [-2.47, 4.47, 14.596], [-10.06, 2.101, 14.627], [-4.862, 1.783, 14.797], [-7.377, 5.722, 14.578], [-5.183, 4.594, 16.436], [-2.258, 1.726, 16.551], [-9.67, 4.767, 16.457], [-7.481, 1.972, 16.912], [-15.084, 4.445, 16.425], [-12.545, 1.851, 16.529], [-4.801, 1.781, 18.561], [-2.385, 4.456, 18.337], [-10.114, 1.987, 18.573], [-7.26, 4.696, 18.796], [-15.124, 1.727, 18.445], [-12.555, 4.673, 18.52], [-4.614, 4.454, 20.544], [-2.262, 1.717, 20.566], [-9.934, 4.697, 20.318], [-7.422, 1.971, 20.607], [-15.334, 4.484, 20.446], [-12.696, 2.052, 20.471]]}, "structure_relaxed_in_r2scan": {"lattice_angstrom": [[0.0, 5.44, 0.0], [-15.386, 0.0, 0.0], [-6.933, -0.001, 36.548]], "species": ["Mg", "Mg", "Mg", "Mg", "Mg", "Mg", "Si", "Si", "Si", "Si", "Er", "Er", "Er", "Si", "Er", "Si", "Si", "Er", "Er", "Si", "Si", "Si", "Si", "Si", "Si", "Si", "Er", "Si", "Si", "Si", "Si", "Si", "Si", "Si", "Si", "Si", "Si", "Si", "Si", "Si", "Si", "Si", "Si", "Si", "Si", "Si", "Si", "Si", "Si", "Si", "Si", "Si", "Si", "Si", "Si", "Si", "Si", "Si", "Si", "Si", "Si", "Si", "Si", "Si", "Si", "Si", "Si", "Si", "Si", "Si", "Si", "Si", "Si", "Si", "Si", "Si", "Si", "Si", "Si", "Si", "Si", "Si", "Si", "Si", "Si", "Si", "Si", "Si", "Si", "Si", "Si", "Si", "Si", "Si", "Si", "Si", "Si", "Si", "Si", "Si", "Si", "Si", "Si", "Si", "Si", "Si", "Si", "Mg", "Er", "Si", "Si", "Si", "Si", "Er", "Si", "Er", "Er", "Er", "Er", "Mg", "Mg", "Mg", "Mg", "Mg", "Mg", "Si", "Er", "Er", "Er", "Er", "Er", "Er", "Mg", "Mg", "Mg", "Mg", "Mg", "Mg", "Er", "Er", "Er", "Er", "Er", "Er"], "cartesian_positions_angstrom": [[-5.653, 4.754, -15.12], [-0.069, 4.421, -14.675], [-12.941, 2.305, -14.684], [-3.502, 1.462, -14.427], [-10.534, 4.146, -14.016], [-8.384, 1.19, -14.027], [-3.596, 4.239, -13.578], [-7.727, 3.834, -13.809], [-5.779, 2.586, -13.224], [-1.61, 2.89, -13.238], [-14.265, 3.402, -11.849], [-5.707, 5.451, -12.074], [-11.472, 1.177, -11.992], [-14.132, 0.605, -13.204], [-1.524, 5.682, -12.098], [-8.82, 0.037, -11.576], [-10.618, 3.907, -11.308], [-3.659, 2.826, -11.038], [-7.922, 2.653, -10.97], [-12.425, 4.662, -9.92], [-7.236, 5.197, -9.735], [-13.418, 1.423, -9.754], [-15.225, 5.29, -9.72], [-3.673, 5.408, -9.716], [-5.609, 1.353, -9.502], [-1.728, 1.318, -9.53], [-9.877, 0.134, -8.883], [-3.8, 4.104, -7.734], [-15.338, 4.06, -7.716], [-9.61, 2.731, -7.863], [-13.532, 2.529, -7.672], [-5.706, 2.713, -7.635], [-1.881, 2.719, -7.677], [-7.643, 4.053, -7.667], [-11.707, 3.924, -7.659], [-13.489, 1.295, -5.714], [-9.624, 1.432, -5.831], [-5.748, 1.346, -5.739], [-1.908, 1.356, -5.76], [-11.545, -0.006, -5.812], [-7.699, 0.035, -5.775], [-3.823, -0.007, -5.777], [-0.011, -0.05, -5.773], [-11.539, 4.08, -3.846], [-7.693, 4.08, -3.846], [-3.846, 4.08, -3.846], [0.0, 4.08, -3.846], [-9.616, 2.72, -3.846], [-5.77, 2.72, -3.846], [-1.923, 2.72, -3.846], [-13.462, 2.72, -3.846], [-9.616, 1.36, -1.923], [-5.77, 1.36, -1.923], [-1.923, 1.36, -1.923], [-13.462, 1.36, -1.923], [-7.693, 0.0, -1.923], [-3.846, 0.0, -1.923], [0.0, 0.0, -1.923], [-11.539, 0.0, -1.923], [-7.693, 4.08, 0.0], [-3.846, 4.08, 0.0], [0.0, 4.08, 0.0], [-11.539, 4.08, 0.0], [-5.77, 2.72, 0.0], [-1.923, 2.72, 0.0], [-13.462, 2.72, 0.0], [-9.616, 2.72, 0.0], [-5.77, 1.36, 1.923], [-1.923, 1.36, 1.923], [-13.462, 1.36, 1.923], [-9.616, 1.36, 1.923], [-3.846, 0.0, 1.923], [0.0, 0.0, 1.923], [-11.539, 0.0, 1.923], [-7.693, 0.0, 1.923], [-3.846, 4.08, 3.846], [0.0, 4.08, 3.846], [-11.539, 4.08, 3.846], [-7.693, 4.08, 3.846], [-1.923, 2.72, 3.846], [-13.462, 2.72, 3.846], [-9.616, 2.72, 3.846], [-5.77, 2.72, 3.846], [-1.91, 1.325, 5.738], [-13.463, 1.377, 5.801], [-9.647, 1.381, 5.812], [-5.797, 1.361, 5.756], [0.013, -0.015, 5.761], [-11.56, 0.001, 5.797], [-7.724, 0.013, 5.783], [-3.849, 0.016, 5.741], [-15.424, 4.041, 7.646], [-5.766, 2.758, 7.64], [-3.788, 4.031, 7.603], [-13.497, 2.718, 7.759], [-1.896, 2.621, 7.666], [-9.674, 2.778, 7.749], [-11.606, 4.138, 7.774], [-7.739, 4.159, 7.758], [-5.694, 0.955, 9.157], [-15.426, 5.183, 9.678], [-13.692, 1.329, 9.672], [-1.758, 1.344, 9.676], [-3.638, 5.344, 9.577], [-9.791, 1.483, 9.719], [-11.692, 5.457, 9.766], [-7.772, 0.112, 9.738], [-3.968, 2.72, 10.065], [-7.34, 2.903, 10.378], [-15.009, 1.759, 11.672], [-11.827, 4.241, 11.767], [-9.845, 2.812, 11.866], [-3.08, 4.538, 11.836], [-5.727, 0.318, 12.008], [-4.975, 3.097, 12.474], [-15.132, 4.443, 12.457], [-12.381, 1.58, 12.476], [-9.217, 5.501, 12.214], [-2.304, 1.821, 12.585], [-7.413, 3.173, 13.717], [-14.94, 1.719, 14.439], [-12.21, 4.515, 14.498], [-2.517, 4.598, 14.554], [-9.918, 1.933, 14.64], [-4.924, 1.831, 14.791], [-7.422, 5.836, 14.484], [-5.309, 4.645, 16.271], [-2.225, 1.816, 16.315], [-9.517, 4.64, 16.406], [-7.534, 1.886, 16.951], [-15.043, 4.502, 16.237], [-12.379, 1.82, 16.438], [-4.769, 2.048, 18.404], [-2.431, 4.557, 17.937], [-10.151, 1.679, 18.668], [-7.142, 4.535, 18.776], [-15.038, 1.788, 17.975], [-12.435, 4.615, 18.323], [-4.384, 4.905, 20.346], [-2.014, 1.868, 19.979], [-9.783, 4.355, 20.267], [-7.37, 1.734, 20.665], [-15.351, 4.563, 19.954], [-13.002, 2.013, 20.252]]}}], "notes_on_the_results": {"notes": ["in all of its cells the two crystals have mixed, so the interface isn't abrupt: the barrier there is that of the mixed layer found, and not of the contact's own crystal and face, and the interface energy includes the heat of that reaction, as far as this thin cell and short search let it go", "the search could add or remove atoms at the chemical potentials given, as if from a reservoir, and the interface energy includes what that gained; had the two crystals been their only source, with pure elements left over, the same cells would give −0.72 J/m², or less if those elements reacted in turn"]}, "run_times": ["structure search with the learned potential PET-MAD, 4 runs (76 to 149 atoms): 310 to 853 s each on 16 vCPUs (AMD EPYC).", "r²SCAN relaxation in our DFT code, 2 runs (76 to 144 atoms): 30 to 468 s each on 16 vCPUs (AMD EPYC, Intel Xeon).", "r²SCAN single point in our DFT code (76 atoms): 194 s on 16 vCPUs (Intel Xeon).", "r²SCAN single point in our DFT code (144 atoms): 173 s on 16 vCPUs (AMD EPYC)."]}